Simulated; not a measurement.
{"formula": "Zn3Se2S", "space_group": "Cc", "property": "point defect", "of": {"defect": "Li on Zn's site", "site": ["Zn", "4a", 0, 0.0775, 0]}, "method": {"name": "r²SCAN supercell at one k-point, searched from several starting structures in PBEsol, corrected for its size, and set against HSE06's band edges", "program": "VASP 6.6.1, with our DFT code for the band edges and the permittivity, and pydefect 0.10.1 for the correction", "known_error": "Twenty-four acceptors' levels were 0.26 eV from measured ones on average, and mostly too deep; formation energies were 0.5 eV off for Schottky and Frenkel pairs, nearly all in halides, and a like calculation of neutral oxygen vacancies was 0.8 eV off."}, "notes": ["Charges from +1 to −1 were calculated, in a supercell of 48 atoms whose images lie 10.4 Å apart. There, at one mean-value k-point, away from Γ, VASP relaxed twelve defect structures with PBEsol, and then, with r²SCAN, the best at each charge that the defect held. A relaxation stops, often at its first step in the second functional, once it is predicted to gain under 4 meV more in the first or 8 meV in the second, and that gain is counted. One that runs out of steps may have up to 50 meV left. The size correction (after Kumagai and Oba) uses a static permittivity of 9.2. Of three sites it is on the one that is lowest at a charge of −1, by 0.07 and 0.09 eV in PBEsol. Its other charges were started only there, and on another site its levels may differ.", "The remaining notes are on the crystal's structure and ground state.", "The gap in r²SCAN is typically 20 to 30% too narrow, by our tests."], "caution": "Some of these results are doubtful; see the notes after them.", "values": {"host_band_gap_eV": 2.67, "stable_charges": [0, -1], "transition_levels": [{"charges": "0/-1", "above_valence_band_eV": 0.09, "below_conduction_band_eV": 2.59, "kind": "shallow acceptor"}], "formation_energy_with_fermi_level_at_valence_band_top_eV": {"+1": 1.95, "0": 1.17, "-1": 1.26}, "formation_energy_with_fermi_level_in_mid_gap_eV": -0.08, "growth_for_these_energies": {"favours_the_defect": "most", "chemical_potentials_from_elements_at_0_K_eV": {"Li": -2.14, "Zn": -1.7}, "in_equilibrium_with": ["the phases into which the crystal would decompose, in its place", "elemental Se", "solid ZnSe from the Materials Project", "solid Li₂Se from the Materials Project"]}}, "structure": {"cell": {"a": 6.825, "b": 11.823, "c": 6.822, "beta": 109.44}, "sites": [["Zn", "4a", 0, 0.0775, 0], ["Zn", "4a", 0.0034, 0.2432, 0.513], ["Zn", "4a", 0.0186, 0.4165, 0.0135], ["Se", "4a", 0.3817, 0.084, 0.1335], ["Se", "4a", 0.3826, 0.2521, 0.6334], ["S", "4a", 0.3823, 0.4187, 0.1342]], "relaxed_in": "r²SCAN", "starting_structure": "a calculated one from the Alexandria database"}, "ground_state": {"method": "r²SCAN", "program": "our DFT code", "energy_above_hull_meV_per_atom": 5, "magnetic_order": "none"}, "notes_on_the_results": {"notes": ["Aligned by the mean electrostatic potential, HSE06's valence-band top lies 0.36 eV below r²SCAN's, and its conduction-band bottom 0.21 eV above r²SCAN's, whose gap is 2.10 eV with the supercell's settings. Unless it is said below, a deep level stays put while those edges move, so its depth changes by that edge's shift.", "The level (0/−1) is shallow: no deeper state of its hole was found by a search that began in PBEsol, and a hydrogen-like model with a calculated band mass of 0.54 free-electron masses binds it by roughly 0.086 eV. No positive state was found to be stable in the gap (though the crossing (+1/−1) lies only 0.34 eV inside the valence band).", "At a charge of −1, it has 2 S at 2.38 Å and 2 Se at 2.49 Å, where Zn had 2 S at 2.35 Å and 2 Se at 2.46 Å.", "At a charge of +1 it or the atoms near it can rearrange, but the best such structure that was found misses being stable by 0.77 eV where it comes nearest: it has 2 Se at 2.36 Å and 2 S at 2.36 to 2.38 Å, where Zn had 2 S at 2.35 Å and 2 Se at 2.46 Å, and lies 0.5 Å off the site, and 2 S atoms have moved 0.9 to 1.1 Å off their sites, and two S have formed a bond of 2.14 Å.", "These energies put the crystal 5 meV per atom above its competing phases of other formulas, which is within the functional's error, so it is taken as level with them, which narrows the chemical potentials' range or fixes them.", "With the Fermi level less than 1.41 eV below the conduction-band bottom its energy is below zero, so it would form until it had pushed the Fermi level back.", "Only the nearest neighbours are listed, so longer bonds may be left out. HSE06 often makes so wide a gap too narrow, by a few tenths of an eV or, in the widest, by over 2 eV, so levels may lie further from one edge or both than is given, and one just inside the true gap may be missed. The edges' error also passes into the formation energies of charged states, and of those with a shallow or localised carrier."]}, "run_times": {"this_property": ["Our DFT code, r²SCAN single point (12 atoms, 36 k-points): 8 s on 4 vCPUs (AMD EPYC 9R45).", "Our DFT code, HSE06 single point with band energies (12 atoms, 36 k-points, bands at 1 k-point): 87 s on 16 vCPUs (AMD EPYC).", "Our DFT code, r²SCAN single point with band energies (12 atoms, 80 k-points, bands at 4 k-points): 19 s on 4 vCPUs (Intel Xeon).", "Our DFT code, r²SCAN DFPT Γ-point phonons, permittivity and Born charges with their ground state (12 atoms, 4×4×4 k-mesh, 6×6×6 k-mesh for the density and further k-points of its own for the field's response): 2.6 min on 16 vCPUs (AMD EPYC).", "pydefect, finite-size charge corrections, 11 runs: 2 s each on 4 vCPUs (AMD EPYC), summing to 22 s.", "Its runs, timed or not, include those on the perfect crystal, and any on an element, but not those behind its hull of competing phases."]}}